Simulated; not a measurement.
{"formula": "LaNiAl3", "space_group": "I4mm", "property": "orbital make-up of the electronic states", "method": {"name": "r²SCAN, with Löwdin's projections of the states", "program": "our DFT code", "known_error": "In our tests on 61 crystals, our DFT code and VASP agreed within 0.05 eV on a centre and 1 point on a share nine times in ten, but another choice of orbitals often changes a share by 10 to 60% of itself, and typically moves a centre by 0.1 eV, or by 0.3 for an early metal's d and 0.7 for a metal's p."}, "notes": ["Our DFT code projects the states on free atoms' orbitals, made orthogonal by Löwdin's method, and our own script averages over energy, so counts and shares are approximate.", "A shell's centre is the mean energy of the middle 80% of its filled states, over all its element's atoms, and its marks are the means around their 10% and 90% points. Its count includes its share of the bonds, so a formally empty shell has one too.", "Energies are from the Fermi level, and states are counted down to −12 eV, or −17 for La 5d and Al 3p. A shell may have gaps between its marks, so its centre is a mean and needn't be a level. Weight in a distant band can pull a mark far out, and the centre too.", "Densities of states are of both spins, and are converged to about 5%, except beside narrow peaks and in dips. Those at the Fermi level are averaged over about 0.1 eV, so beside a steep edge they take in its tail.", "The rest of the states lies in shells that aren't named, such as most elements' outer s, or in no orbital, as between the atoms. Most metals' empty p shells aren't projected on, so their neighbours' counts and shares take in part of that weight.", "The d shell of La is wide enough to take in part of the neighbours' states, so its weight in the filled states and at the Fermi level can be too high.", "The f shell of La is empty in the free atom, so its count is mixed in from other states, and its weight in the filled states and at the Fermi level depends much on the projection."], "caution": "The crystal's structure or ground state is in some doubt; see the notes after the results.", "structure": {"cell": {"a": 4.284, "c": 10.494}, "sites": [["La", "2a", 0, 0, 0], ["Ni", "2a", 0, 0, 0.3623], ["Al", "2a", 0, 0, 0.5893], ["Al", "4b", 0, 0.5, 0.2543]], "relaxed_in": "r²SCAN", "starting_structure": "a calculated one from the Open Quantum Materials Database"}, "values": {"filled_shells": {"La 5d": {"electrons_per_atom": 2.3, "centre_eV": -2.01, "lower_mark_eV": -5.6, "upper_mark_eV": -0.2}, "La 4f": {"electrons_per_atom": 0.1, "centre_eV": -1.47, "lower_mark_eV": -3.9, "upper_mark_eV": -0.2}, "Ni 3d": {"electrons_per_atom": 8.9, "centre_eV": -1.78, "lower_mark_eV": -2.6, "upper_mark_eV": -0.8}, "Al 3p": {"electrons_per_atom": 2.2, "centre_eV": -2.71, "lower_mark_eV": -7.5, "upper_mark_eV": -0.5}}, "states_at_the_fermi_level_per_eV_per_atom": 0.52, "mean_states_per_eV_per_atom_in_ranges_from_the_fermi_level": {"−1.5 to 0 eV": 0.86, "−0.3 to 0 eV": 0.66, "0 to 0.3 eV": 0.44, "0 to 1.5 eV": 0.32}, "shares_at_the_fermi_level_percent": {"Al 3p": 38, "La 5d": 32, "Ni 3d": 18, "La 4f": 3, "the rest": 9}, "states_at_the_fermi_level_per_eV_per_atom_of_its_element": {"La 5d": 0.83, "La 4f": 0.077, "Ni 3d": 0.47, "Al 3p": 0.33}}, "ground_state": {"method": "r²SCAN", "program": "our DFT code", "energy_above_hull_meV_per_atom": 46, "magnetic_order": "none"}, "notes_on_the_results": {"notes": ["Within 1.5 eV of the Fermi level the density of states, per eV and atom and averaged over about 0.1 eV, is highest (1.57) at the lower end of that range. Within 1.5 eV of the Fermi level it is lowest (0.20) at +0.85 eV.", "The remaining notes are on the crystal's structure and ground state.", "Another structure of this formula, one built by analogy with a form of SmNiAl₃, in space group Pnma, lies 9 meV per atom below the crystal."]}, "run_times": {"this_property": ["Our DFT code, r²SCAN single point with density of states (5 atoms, 9×9×9 k-mesh, 17×17×17 k-mesh for the density of states): 78 s on 4 vCPUs (Intel Xeon)."]}}